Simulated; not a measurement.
{"formula": "CaLa2Y2", "space_group": "R-3m", "property": "a calculation that gave no result", "of": {"calculation": "magnetocrystalline anisotropy", "settings": {"functional": "r2SCAN", "self-consistent": false}}, "method": {"name": "magnetocrystalline anisotropy, for the crystal as relaxed in r²SCAN", "program": "dft"}, "notes": ["The remaining notes are on the crystal's structure and ground state.", "r²SCAN can give a metal moments that are too large, or that the real one lacks, and can choose the wrong order."], "structure": {"cell": {"a": 3.732, "c": 46.362}, "sites": [["Ca", "3a", 0, 0, 0], ["La", "6c", 0, 0, 0.4041], ["Y", "6c", 0, 0, 0.1984]], "relaxed_in": "r²SCAN", "starting_structure": "a calculated one from the Alexandria database"}, "ground_state": {"method": "r²SCAN", "program": "dft", "energy_above_hull_meV_per_atom": 27, "magnetic_order": "antiferromagnetic"}, "notes_on_the_results": {"notes": ["The anisotropy is not settled, since the spins' response to spin–orbit coupling could not be solved."]}, "run_times": {"this_calculation": ["r²SCAN single point with force-theorem magnetic anisotropy, stopped by an error, 2 runs (5 atoms, 200 k-points, spin-polarised): 78 s to 1.7 min each on 16 vCPUs (AMD EPYC)."]}}